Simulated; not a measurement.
{"formula": "Tl2UO4", "space_group": "I4/mmm", "property": "relaxed structure and formation energy", "method": {"name": "r²SCAN", "program": "dft", "known_error": "On compounds of Pa to Cm in our tests, with or without rVV10, it missed over 50 measured formation enthalpies by 0.07 to 0.08 eV per atom and 147 volumes by 2.2% on average. Its competing phases and elements may have used any of our builds. Put on one zero, their energies agreed within 0.13 meV per atom in nine of ten, but about one magnetic run in fifty ended in another state."}, "notes": ["A learned potential took the relaxation's first steps, and DFT finished it. No distortion of lower symmetry was looked for, except any that an order of spins or orbitals brings, so the crystal may be unstable against one.", "The values with spin–orbit coupling rest on a further run, with no atom moved. All the others leave it out. With Pa to Cm we haven't tested the coupling's effect on the formation energy against measurement, and it can differ much between functionals and between programs.", "The hull is built from a list of measured and predicted phases of these elements, in the same method. Most of those were relaxed by a learned potential and then loosely by DFT, which in a few left the potential's cell as it was.", "In our tests the cohesive energies of Th to Cm missed by up to 1 eV per atom.", "Without spin–orbit coupling, which lowers free atoms of Tl, Pb, Bi and Po, the cohesive energy is too high.", "A label such as O1 counts that element's sites, in the structure's order.", "The formation energy is relative to hcp Tl, α-U and O₂ molecules.", "The relaxed crystal is itself among the listed phases, one from the Materials Project.", "Uranium has no stable isotope, so this crystal is radioactive.", "Where empty 5f levels set the gap, that in r²SCAN can be far narrower than a hybrid functional's, and we haven't tested it against measurement.", "With spin–orbit coupling a gap in r²SCAN is usually too narrow, so it needn't be nearer the real one than the gap without."], "structure": {"cell": {"a": 4.354, "c": 13.865}, "sites": [["Tl", "4e", 0, 0, 0.3463], ["U", "2a", 0, 0, 0], ["O", "4c", 0, 0.5, 0], ["O", "4e", 0, 0, 0.1386]], "relaxed_in": "r²SCAN", "before_relaxation": {"source": "a calculated one from the Materials Project", "space_group": "I4/mmm", "cell": {"a": 4.332, "c": 13.901}, "sites": [["Tl", "4e", 0, 0, 0.3436], ["U", "2a", 0, 0, 0], ["O", "4c", 0, 0.5, 0], ["O", "4e", 0, 0, 0.1393]]}}, "values": {"formation_energy_eV_per_atom": -2.259, "energy_above_hull_meV_per_atom": 13, "cohesive_energy_eV_per_atom": 5.26, "band_gap_eV": 1.67, "gap_is_direct": false, "least_direct_gap_eV": 1.81, "density_g_per_cm3": 8.98, "volume_Å3_per_atom": 18.78, "magnetic_order": "none", "formation_energy_with_spin_orbit_eV_per_atom": -2.237, "band_gap_with_spin_orbit_eV": 1.28, "least_direct_gap_with_spin_orbit_eV": 1.61, "dimensions_of_bonding": 3, "is_polar": false, "nearest_neighbours_Å": {"U–O": 1.92, "Tl–O": 2.88}, "neighbours": {"Tl": "9 O (1 at 2.88, 4 at 3.05 and 4 at 3.09 Å)", "U": "6 O (2 at 1.92 and 4 at 2.18 Å, the nearest two 180° apart) [UO₆ octahedron, uneven bonds]", "O1": "2 U at 2.18 Å (180° apart) and 4 Tl at 3.05 Å", "O2": "1 U at 1.92 Å and 5 Tl (1 at 2.88 and 4 at 3.09 Å)"}, "shortest_distances_of_other_pairs_Å": {"Tl–U": 3.74}, "lowest_mixture_of_other_formulas": [{"formula": "Tl2U2O7", "space_group": "Imma", "share_of_atoms": 0.524, "formation_energy_eV_per_atom": -2.669, "structure_is_by_analogy": true}, {"formula": "Tl4UO5", "space_group": "I4/m", "share_of_atoms": 0.476, "formation_energy_eV_per_atom": -1.818, "structure_is_by_analogy": true}], "energy_above_that_mixture_meV_per_atom": 4}, "notes_on_the_results": {"notes": ["Through its 9 O, Tl shares faces with 5 Tl and 4 U, edges with 4 Tl, and corners with 8 Tl and 1 U. Through its 6 O, U shares faces with 8 Tl, and corners with 2 Tl and 4 U (U–O–U 180°).", "The crystal lies 13 meV per atom above another structure of this formula, one from our own calculations in space group Cmce. That structure has a formation energy of −2.272 eV per atom and 19.0 Å³ per atom, and is listed with 14 atoms in its primitive cell. On its own mesh of k-points, that structure's gap is 1.9 eV in r²SCAN.", "No moments survive from a start with parallel spins.", "The band gap is indirect, from Γ to a point near k = (0.29, 0.29, 1). The least direct gap lies at Γ. Here k is in the reciprocal axes of the conventional cell."]}, "run_times": {"relaxation_and_ground_state": ["r²SCAN single point, 2 runs (7 atoms): 3 s (75 k-points) and 7 s (64 k-points, spin-polarised) on 4 vCPUs.", "r²SCAN relaxation, 2 runs (7 atoms): 32 s (64 k-points, 7 steps) and 51 s (288 k-points, 2 steps) on 4 vCPUs (Intel Xeon).", "r²SCAN single point with band energies, 2 runs (7 atoms, 64 k-points): 5 s (bands at 10 k-points) and 6 s (bands at 55 k-points) on 4 vCPUs.", "r²SCAN+SOC single point with band energies, 2 runs (7 atoms, 75 k-points): 10 s (bands at 10 k-points) and 11 s (with a search for the band edges over many further k-points) on 4 vCPUs.", "Together these used 8.3 vCPU-minutes."]}}